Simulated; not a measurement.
{"formula": "C18H9BBrF2N3", "space_group": "P-1", "property": "refractive index and optical absorption", "method": {"name": "r²SCAN+rVV10 by independent particles, moved to HSE06's gap, without excitons, local fields, phonons or spin–orbit coupling", "program": "dft", "known_error": "In our tests on three crystals of molecules or rare-gas atoms the refractive index was 6 to 9% too high, partly because their relaxed cells are denser than the measured ones."}, "notes": ["Local fields, which are strong in a molecule or a molecular ion, would lower the index most along its bonds, and can halve the birefringence.", "The onsets rest on HSE06's gap, which is too narrow in such crystals, and leave out excitons, which lower a real edge and so take back much of that error, or reverse it. In our two tests, that gap lay 0.3 and 0.4 eV above the measured edge of absorption.", "Coordinates of k are in the reciprocal axes of the conventional cell."], "caution": "The crystal's structure or ground state is in some doubt; see the notes after the results.", "values": {"refractive_index_at_long_wavelengths": 2.08, "electronic_permittivity": 4.31, "refractive_index_at_589_nm": 2.82, "refractive_index_at_589_nm_by_polarisation": {"at 43° from b": 1.6, "at 14° from a": 2.27, "at 41° from c": 4.01}, "birefringence_at_long_wavelengths": 0.919, "birefringence_at_589_nm": 2.403, "abbe_number": null, "onset_of_direct_absorption_at_1_per_μm_eV": 2.22, "onset_above_band_gap_eV": 0.07, "onset_of_direct_absorption_at_10_per_μm_eV": 2.23, "direct_absorption_at_589_nm_per_μm": 0, "efficiency_of_an_ideal_solar_cell_0.5_μm_thick_by_direct_absorption_percent": 12.5}, "structure": {"cell": {"a": 9.139, "b": 9.252, "c": 9.836, "alpha": 86.5, "beta": 72.33, "gamma": 63.81}, "sites": [["C", "2i", 0.0342, 0.1534, 0.4049], ["C", "2i", 0.0484, 0.6418, 0.893], ["C", "2i", 0.071, 0.5409, 0.7807], ["C", "2i", 0.0685, 0.1731, 0.9168], ["C", "2i", 0.0809, 0.4516, 0.2341], ["C", "2i", 0.1071, 0.9843, 0.7282], ["C", "2i", 0.1108, 0.2519, 0.0132], ["C", "2i", 0.1344, 0.028, 0.3003], ["C", "2i", 0.1436, 0.7885, 0.5547], ["C", "2i", 0.1748, 0.0558, 0.8032], ["C", "2i", 0.1809, 0.6532, 0.9274], ["C", "2i", 0.2136, 0.8566, 0.6212], ["C", "2i", 0.2389, 0.3469, 0.1423], ["C", "2i", 0.2447, 0.4486, 0.6981], ["C", "2i", 0.2584, 0.2442, 0.0312], ["C", "2i", 0.3486, 0.5576, 0.8492], ["C", "2i", 0.3533, 0.0024, 0.7625], ["C", "2i", 0.377, 0.4554, 0.7331], ["H", "2i", 0.075, 0.5272, 0.3175], ["H", "2i", 0.0945, 0.2038, 0.4538], ["H", "2i", 0.2251, 0.6906, 0.4713], ["H", "2i", 0.2728, 0.978, 0.2648], ["H", "2i", 0.351, 0.8132, 0.5928], ["H", "2i", 0.3538, 0.3416, 0.1568], ["H", "2i", 0.3858, 0.1642, 0.9641], ["H", "2i", 0.457, 0.5572, 0.8726], ["H", "2i", 0.508, 0.3803, 0.6698], ["B", "2i", 0.2, 0.8033, 0.1316], ["N", "2i", 0.0664, 0.9595, 0.2357], ["N", "2i", 0.1056, 0.7681, 0.0445], ["N", "2i", 0.5002, 0.9601, 0.7265], ["Br", "2i", 0.2968, 0.3193, 0.5317], ["F", "2i", 0.2601, 0.6772, 0.217], ["F", "2i", 0.3356, 0.829, 0.0446]], "relaxed_in": "r²SCAN+rVV10", "starting_structure": "a measured one from the Crystallography Open Database"}, "ground_state": {"method": "r²SCAN+rVV10", "program": "dft", "energy_above_hull_meV_per_atom": 266, "magnetic_order": "none"}, "notes_on_the_results": {"notes": ["Every transition is moved up by 0.53 eV, which makes the least direct gap 2.22 eV, as in HSE06. The band gap in HSE06 is 2.14 eV, and without phonons nothing is absorbed between the two.", "The transition across r²SCAN+rVV10's least direct gap, at a point near k = (0.17, 0.07, 0.16), is weak: its Kane energy 2|p|²/m is 0.36 eV, as a mean over polarisations. The first transition at that point whose mean Kane energy is 1 eV or more lies 0.13 eV higher. But absorption is strong just above that gap, so the transition across the least direct gap doesn't describe the edge.", "The polarisations' onsets lie close together: their spread, from where one reaches 1 per μm to where all do, is 0.06 eV.", "Up to 9 eV, the mean ε₂, smoothed by 0.1 eV, has 7 peaks, of which the lowest in energy and the most prominent are 8.9 at 2.4 eV, 4.1 at 4.2 eV, 4.5 at 5.7 eV and 2.7 at 6.8 eV.", "The mean index doesn't rise from 656 nm to 486, where it is 2.45 and 1.26, so it has no Abbe number.", "Sunlight (AM1.5G) offers 11.7 mA/cm² above the band gap of 2.14 eV, of which a film 500 nm thick on a mirror, with no reflection at its front, absorbs 7.4 by direct transitions. With only the radiative loss of a perfect absorber with that gap, a film's efficiency would be 12.5%.", "The remaining notes are on the crystal's structure and ground state.", "Its volume ends 5% smaller than in the measured structure from which it began. The calculation leaves out thermal and zero-point expansion.", "In our tests on crystals of molecules, so narrow a gap in r²SCAN+rVV10 was typically 25 to 40% narrower than HSE06's, which may itself be too narrow."]}, "run_times": {"this_property": ["HSE06 single point with band energies (68 atoms, 12 k-points, bands at 9 k-points): 95 s on 32 vCPUs (Intel Xeon).", "r²SCAN+rVV10 single point with independent-particle optics (68 atoms, 3×3×3 k-mesh, 288 bands, k·p interpolation between the k-points): 97 s on 16 vCPUs (Intel Xeon).", "r²SCAN+rVV10 single point with independent-particle optics (68 atoms, 3×3×3 k-mesh, 1 k-point for the optics, 89 empty bands): 40 s on 16 vCPUs (Intel Xeon).", "Together these used 87 vCPU-minutes."]}}